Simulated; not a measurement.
{"material": "amorphous TeO₂", "defect": "interstitial O", "method": "These results are calculated by density functional theory, in the hybrid HSE06 unless a key names another functional. The film is modelled by 6 periodic cells, with no surface, which were chosen from 8 for a low energy and a wide gap. First the learned potential PET-MAD-S 1.6 quenched them from the melt at about 50 K/ps, with springs to keep hot anions from pairing. r²SCAN then aged each by keeping whichever of over 100 local disturbances lowered it, and r²SCAN+rVV10 relaxed it to zero stress. Plain r²SCAN then relaxed its atoms once more. Each site is a random hollow of a cell. The film only relaxes about the defect, and isn't melted or annealed with it. The search can move the defect by a bond or more, and to another place at each charge. Our plane-wave PAW DFT code relaxed each charge at fixed volume and spin, first in r²SCAN (500 eV) from distorted starts and from the neighbouring charges' structures, and then in HSE06 (450 eV) from the best of those, at Γ. Spin–orbit coupling and zero-point motion are left out. Charged cells have Kumagai and Oba's correction, and vertical levels that of Gake et al., both in our own code, with the film's dielectric constants from perturbation theory in r²SCAN, at Γ in one to three of its cells.", "known_error": "In our tests, mostly on vacancies, H and main-group guests in oxides and nitrides, a site's thermodynamic level in HSE06 moved by 0.05 eV in VASP at the same structures (root mean square), by 0.2 in a cell four times as large, and by 0.2 with 60% more starts, which moved a mean of six sites by 0.1. Most hardly moved, and a few by 1 eV or more. Those starts moved HSE06's vertical levels by 0.4 eV, and formation energies in both HSE06 and r²SCAN by 0.2, apart from two sites in Si₃N₄. Where we compared them, HSE06's gaps of such cells lay from about 1.5 eV under measured ones (SiO₂ and AlN) to about 1 over (Nb₂O₅), so whether a level near an edge is in a real film's gap isn't settled.", "check_against_measurements": "In HSE06, eleven vertical levels in amorphous oxides were 0.9 eV from measured absorption, photoemission and detrapping energies (root mean square), which misses our bar of 0.6, though an absorption also has the attraction that these leave out. The error in a change was 1.2 eV, against 2.1 for predicting none. HSE06's thermodynamic levels in two silicate glasses failed against redox potentials in melts: under 80% of pairs were in order, and changes were worse than predicting none. A melt compensates each charge and these cells don't, and the errors follow the defect's charge, by about 1 eV for each unit.", "definitions": "A level is the Fermi level at which two relaxed charges are equal in energy, whatever barrier lies between them. A vertical level keeps the atoms of its first charge, and has no attraction between electron and hole. Each method's edges are its own highest filled and lowest empty levels of the same cell with nothing added. They can be tail states, and they and the film's own traps can lie on the miscoordinated atoms that a fast quench leaves. U is the level at which a charge gains an electron less that at which it loses one. It is given only at sites where every carrier is on or beside the defect, so its mean needn't be the difference of the mean levels. A carrier counts as spread if under about half of it lies in a sphere of 15 atoms' volume. So small a cell can't hold a shallow, hydrogen-like state. A state with no unpaired electron is spin-restricted. Each method has its own state of each charge, which is the lowest that it found, except that one with a spread carrier has to be 0.7 eV lower to count, and one with a carrier trapped elsewhere 0.5 eV. Charges that weren't tried can be lower, as the film itself can trap further carriers. A bond is any contact within 0.45 Å of the covalent radii's sum that no third atom bridges at over 80°. Formation energies have the Fermi level at the method's own valence edge, and exchange atoms with O₂ molecules. They leave out what the glass itself gained, where undoing the defect shows a gain. An atom's spin or share is that in its Voronoi cell.", "charges_tried": ["+1", "0", "−1", "−2"], "site": "3 of 6", "place_angstrom": [1.68, 0.83, 7.15], "the_host_cells_atoms_by_number_of_bonds_in_r2scan": {"O": {"1": 4, "2": 59, "3": 5}, "Te": {"3": 6, "4": 21, "5": 7}}, "structure_before_relaxing_made_from_the_r2scan_host": {"lattice_angstrom": [[11.689, 0.413, 0.108], [0.408, 12.159, -0.186], [0.103, -0.189, 11.283]], "positions_angstrom": {"O1": [3.26, 4.94, 6.33], "O2": [4.18, 8.96, 10.59], "O3": [10.74, 4.18, 10.02], "O4": [5.55, 7.62, 1.23], "O5": [5.64, 3.93, 7.05], "O6": [0.35, 11.66, 9.03], "O7": [6.47, 4.13, 11.32], "O8": [8.82, 3.0, 3.57], "O9": [9.01, 12.42, 3.95], "O10": [1.46, 7.11, 0.15], "O11": [7.77, 5.45, 6.95], "O12": [10.88, 8.06, 4.29], "O13": [7.81, 9.71, 9.44], "O14": [1.95, 4.43, 10.61], "O15": [10.85, 7.01, 6.99], "O16": [8.89, 3.19, 0.95], "O17": [8.99, 0.51, 8.38], "O18": [0.44, 1.87, 5.2], "O19": [8.43, 5.95, 0.67], "O20": [6.99, 1.53, 10.5], "O21": [9.34, 10.75, 6.12], "O22": [8.94, 6.04, 4.64], "O23": [3.32, 7.07, 8.17], "O24": [5.22, 1.36, 7.02], "O25": [9.99, 0.0, 0.33], "O26": [1.69, 9.09, 3.88], "O27": [10.62, 7.76, 0.66], "O28": [4.15, 11.23, 5.41], "O29": [8.18, 9.56, 4.22], "O30": [6.61, 2.47, 1.99], "O31": [1.73, 1.72, 9.94], "O32": [3.09, 8.32, 1.69], "O33": [6.19, 5.41, 9.15], "O34": [1.6, 1.04, 2.68], "O35": [4.72, 3.92, 3.41], "O36": [8.31, 3.49, 9.14], "O37": [-0.43, -0.4, 6.59], "O38": [5.25, 12.32, 0.53], "O39": [4.53, 6.67, 3.9], "O40": [9.64, 10.31, 2.04], "O41": [8.12, 8.68, 0.53], "O42": [9.12, 7.38, 9.28], "O43": [6.41, 10.2, 6.38], "O44": [9.87, 3.98, 5.93], "O45": [3.16, 2.78, 8.02], "O46": [11.67, 6.57, 9.51], "O47": [6.04, 2.11, 4.54], "O48": [1.32, 6.47, 2.78], "O49": [2.12, 3.72, 2.27], "O50": [3.59, 11.19, 2.5], "O51": [4.33, 10.13, 8.07], "O52": [3.75, 5.55, 1.47], "O53": [4.48, 1.19, 9.74], "O54": [6.17, 12.07, 3.06], "O55": [6.7, 7.77, 7.94], "O56": [3.46, 1.34, 4.48], "O57": [1.02, 9.96, -0.29], "O58": [2.28, 9.59, 6.5], "O59": [5.37, 9.34, 3.53], "O60": [10.89, 2.61, 7.91], "O61": [13.44, 7.4, 5.84], "O62": [10.43, 5.86, 2.52], "O63": [10.73, 1.4, 2.59], "O64": [6.58, 7.69, 5.28], "O65": [7.82, 2.35, 6.4], "O66": [0.48, 2.58, 0.81], "O67": [7.73, 11.53, 0.38], "O68": [3.0, 11.38, 9.91], "Te69": [7.51, 4.32, 1.57], "Te70": [2.09, 5.96, 7.38], "Te71": [4.98, 1.97, 2.93], "Te72": [4.38, 9.57, 6.23], "Te73": [6.7, 0.92, 5.91], "Te74": [9.26, 10.42, 0.15], "Te75": [0.16, 5.71, -0.1], "Te76": [0.6, 11.78, -0.38], "Te77": [10.84, 6.19, 4.36], "Te78": [8.11, 4.29, 5.34], "Te79": [9.74, 10.68, 4.1], "Te80": [10.57, 11.31, 7.82], "Te81": [9.13, 7.36, 1.74], "Te82": [5.95, 5.99, 7.35], "Te83": [7.79, 8.96, 6.11], "Te84": [2.77, 12.04, 4.05], "Te85": [2.89, 9.55, 9.37], "Te86": [10.13, 6.02, 8.36], "Te87": [2.26, 3.03, 0.23], "Te88": [6.46, 3.32, 9.58], "Te89": [9.98, 2.54, 9.64], "Te90": [4.12, 3.04, 6.4], "Te91": [8.81, 1.54, 2.38], "Te92": [10.5, 1.92, 6.14], "Te93": [3.95, 7.2, 0.35], "Te94": [7.35, 7.98, 9.83], "Te95": [6.05, 7.59, 3.32], "Te96": [1.2, 8.15, 1.98], "Te97": [6.43, 12.06, 10.26], "Te98": [5.39, 10.77, 1.97], "Te99": [0.35, 2.43, 2.8], "Te100": [0.9, 8.7, 5.53], "Te101": [2.93, 0.85, 8.75], "Te102": [3.2, 5.15, 3.25], "O103": [1.68, 0.83, 7.15]}}, "gap_in_hse06_ev": 3.94, "gap_in_r2scan_ev": 3.1, "levels": [{"charges": "+1/0", "above_valence_edge_in_hse06_ev": 0.68, "below_conduction_edge_in_hse06_ev": 3.26, "above_valence_edge_in_r2scan_ev": 0.29, "notes_on_hse06": ["Here a carrier lies mainly on the film's atoms beyond the defect's first neighbours at charge +1, in a trap that the film has anyway or that the defect made, or the defect has moved."]}, {"charges": "0/−1", "above_valence_edge_in_hse06_ev": 2.25, "below_conduction_edge_in_hse06_ev": 1.7, "above_valence_edge_in_r2scan_ev": 1.66}, {"charges": "−1/−2", "above_valence_edge_in_hse06_ev": 0.89, "below_conduction_edge_in_hse06_ev": 3.05, "above_valence_edge_in_r2scan_ev": 0.57}, {"charges": "0/−2", "above_valence_edge_in_hse06_ev": 1.57, "below_conduction_edge_in_hse06_ev": 2.37, "above_valence_edge_in_r2scan_ev": 1.12}], "vertical_levels": [{"from_charge": "−1", "to_charge": "0", "above_valence_edge_in_hse06_ev": 0.39, "below_conduction_edge_in_hse06_ev": 3.55}, {"from_charge": "−1", "to_charge": "−2", "above_valence_edge_in_hse06_ev": 2.47, "below_conduction_edge_in_hse06_ev": 1.48}], "u_by_charge_in_hse06_ev": {"−1": -1.36}, "states_in_hse06": [{"charge": "+1", "unpaired_electrons": 1, "carriers": "some trapped elsewhere in the film", "lowest_of_the_charges_tried_at_fermi_levels": "below 0.68 eV", "formation_energy_in_hse06_ev": -0.28, "formation_energy_in_r2scan_ev": -0.07, "correction_included_in_hse06_ev": 0.18, "bonds_of_the_added_O": "Te at 1.87, Te at 1.99 Å", "O_atoms_that_moved_over_1.2_angstrom_and_may_have_moved_the_defect": 3, "atoms_with_most_spin": [{"atom": "Te74", "spin": 0.29, "from_the_added_atom_angstrom": 8.4, "bonds": "O at 1.84, O at 1.92, O at 1.98, O at 2.02, O at 2.23 Å"}, {"atom": "O25", "spin": 0.23, "from_the_added_atom_angstrom": 6.5, "bonds": "Te at 1.98, Te at 2.02 Å"}, {"atom": "O41", "spin": 0.18, "from_the_added_atom_angstrom": 9.2, "bonds": "Te at 1.98, Te at 2.18, Te at 2.29 Å"}, {"atom": "O13", "spin": 0.13, "from_the_added_atom_angstrom": 7.3, "bonds": "Te at 1.87, Te at 2.23 Å"}], "trapped_pairs": [{"what": "two holes, on a Te that five or six short bonds show to be hexavalent", "mainly_on": [{"atom": "Te90", "from_the_added_atom_angstrom": 1.9, "bonds": "O at 1.81, O at 1.87, O at 1.93, O at 1.96, O at 1.98, O at 2.03 Å"}]}], "other_minima": [{"uncorrected_energy_over_this_in_hse06_ev": 0.53, "unpaired_electrons": 1, "carriers": "on or beside the defect"}, {"uncorrected_energy_over_this_in_hse06_ev": 0.63, "unpaired_electrons": 1, "carriers": "on or beside the defect"}], "unpaired_electrons_tried_in_either_method": [1, 3], "starts": {"HSE06": 3, "r²SCAN": 26}, "largest_force_ev_per_angstrom": 0.014, "relaxed_positions_of_atoms_that_moved_over_0.15_angstrom": {"O1": [2.21, 4.5, 6.12], "O2": [4.08, 9.04, 10.78], "O5": [4.73, 4.21, 5.31], "O8": [8.66, 2.95, 3.25], "O10": [1.5, 7.05, 0.34], "O12": [11.13, 8.14, 4.41], "O13": [7.94, 9.54, 9.61], "O16": [8.83, 2.95, 0.74], "O17": [8.99, 0.69, 8.17], "O19": [8.58, 5.75, 0.92], "O20": [6.77, 1.4, 10.26], "O22": [9.12, 6.34, 4.82], "O23": [4.01, 6.91, 7.8], "O24": [5.16, 2.04, 6.94], "O25": [9.75, -0.42, -0.19], "O26": [1.8, 9.04, 4.13], "O28": [4.19, 11.71, 5.88], "O30": [6.62, 2.12, 1.73], "O32": [3.05, 8.36, 1.87], "O34": [1.62, 1.13, 2.95], "O35": [4.93, 3.82, 2.65], "O38": [4.99, 12.62, 0.53], "O39": [4.67, 6.55, 3.81], "O41": [8.08, 8.52, 0.58], "O42": [9.09, 7.15, 9.34], "O43": [6.48, 10.32, 6.45], "O44": [9.97, 4.05, 5.66], "O45": [3.9, 4.32, 7.93], "O47": [6.13, 2.1, 4.32], "O48": [1.5, 6.41, 3.13], "O49": [2.08, 3.64, 2.11], "O50": [3.47, 11.38, 3.19], "O51": [4.37, 10.2, 8.25], "O53": [4.27, 1.04, 9.39], "O56": [3.25, 1.98, 4.8], "O57": [0.88, 9.72, -0.67], "O58": [2.32, 9.81, 6.66], "O60": [10.83, 2.75, 7.86], "O61": [13.64, 7.48, 6.21], "O62": [10.6, 5.89, 2.78], "O65": [7.72, 2.75, 6.35], "O66": [0.55, 2.35, 0.73], "O67": [7.42, 11.4, 0.44], "O68": [2.74, 11.26, 10.03], "Te69": [7.51, 4.02, 1.59], "Te70": [2.49, 5.76, 7.58], "Te71": [5.07, 1.82, 2.74], "Te72": [4.41, 9.93, 6.36], "Te73": [6.62, 1.33, 5.94], "Te74": [8.88, 10.29, 0.22], "Te76": [0.44, 11.52, -0.56], "Te77": [11.03, 6.28, 4.65], "Te78": [8.2, 4.6, 5.34], "Te80": [10.48, 11.4, 7.7], "Te81": [9.3, 7.14, 1.94], "Te84": [2.56, 12.57, 4.51], "Te86": [10.26, 5.94, 8.38], "Te90": [3.68, 3.19, 6.38], "Te91": [8.9, 1.38, 2.26], "Te93": [3.81, 7.25, 0.47], "Te94": [7.4, 7.78, 9.91], "Te96": [1.23, 8.07, 2.44], "Te97": [6.05, 12.07, 10.27], "Te98": [4.95, 10.76, 2.2], "Te99": [0.37, 2.52, 2.66], "Te100": [1.05, 8.69, 5.82], "Te101": [2.59, 0.6, 8.64], "Te102": [3.5, 4.97, 3.23], "O103": [2.5, 2.07, 7.3]}}, {"charge": "0", "unpaired_electrons": 0, "carriers": "on or beside the defect", "lowest_of_the_charges_tried_at_fermi_levels": "above 0.68 eV and below 1.57 eV", "formation_energy_in_hse06_ev": 0.4, "formation_energy_in_r2scan_ev": 0.21, "bonds_of_the_added_O": "Te at 1.86, Te at 2.00 Å", "O_atoms_that_moved_over_1.2_angstrom_and_may_have_moved_the_defect": 4, "trapped_pairs": [{"what": "two holes, on a Te that five or six short bonds show to be hexavalent", "mainly_on": [{"atom": "Te90", "from_the_added_atom_angstrom": 1.9, "bonds": "O at 1.82, O at 1.86, O at 1.92, O at 1.94, O at 2.00, O at 2.02 Å"}]}], "other_minima": [{"uncorrected_energy_over_this_in_hse06_ev": 0.25, "unpaired_electrons": 0}], "unpaired_electrons_tried_in_either_method": [0, 2], "starts": {"HSE06": 3, "r²SCAN": 32}, "largest_force_ev_per_angstrom": 0.045, "relaxed_positions_of_atoms_that_moved_over_0.15_angstrom": {"O1": [2.24, 4.31, 6.08], "O2": [3.95, 9.05, 11.03], "O3": [10.71, 4.46, 9.89], "O4": [5.49, 7.69, 1.42], "O5": [4.72, 4.03, 5.27], "O7": [6.49, 3.94, 11.15], "O8": [8.63, 3.11, 3.19], "O10": [1.57, 7.2, 0.31], "O11": [8.03, 5.45, 6.92], "O12": [11.1, 8.07, 4.24], "O13": [7.84, 9.47, 9.4], "O15": [10.51, 8.0, 7.44], "O16": [8.82, 2.99, 0.72], "O17": [9.15, 0.78, 8.3], "O19": [8.44, 5.8, 0.83], "O20": [6.88, 1.34, 10.23], "O21": [9.39, 10.89, 6.21], "O22": [9.24, 6.22, 4.67], "O23": [3.95, 6.69, 7.49], "O24": [5.19, 1.84, 6.85], "O26": [1.83, 8.83, 4.32], "O28": [3.86, 11.46, 5.99], "O29": [8.09, 9.68, 4.4], "O30": [6.64, 2.11, 1.68], "O32": [3.1, 8.23, 2.08], "O33": [6.24, 5.23, 8.96], "O34": [1.6, 1.07, 2.9], "O35": [5.0, 3.77, 2.66], "O38": [5.14, 12.56, 0.56], "O39": [4.89, 6.42, 3.87], "O40": [9.48, 10.33, 2.1], "O41": [8.11, 8.51, 0.51], "O42": [8.96, 6.84, 9.52], "O43": [6.28, 10.27, 6.57], "O44": [10.04, 3.95, 5.6], "O45": [3.9, 4.07, 7.93], "O46": [11.81, 6.86, 9.54], "O47": [6.2, 2.02, 4.26], "O48": [1.32, 6.35, 3.03], "O49": [2.27, 3.56, 2.24], "O50": [3.43, 11.27, 3.15], "O51": [4.2, 10.06, 8.42], "O53": [4.34, 0.98, 9.4], "O54": [6.09, 11.9, 3.03], "O55": [6.6, 7.63, 7.91], "O56": [3.27, 1.78, 4.79], "O57": [0.9, 10.01, -0.17], "O58": [2.16, 9.41, 6.93], "O60": [10.96, 2.83, 7.82], "O61": [13.1, 7.18, 6.35], "O62": [10.57, 5.83, 2.48], "O63": [10.8, 1.59, 2.5], "O65": [7.75, 2.68, 6.32], "O67": [7.59, 11.42, 0.36], "O68": [2.84, 11.35, 10.25], "Te69": [7.44, 4.07, 1.52], "Te70": [2.5, 5.51, 7.58], "Te71": [5.12, 1.71, 2.69], "Te72": [4.19, 9.72, 6.55], "Te73": [6.72, 1.22, 5.86], "Te75": [0.27, 5.89, -0.11], "Te77": [11.17, 6.19, 4.24], "Te78": [8.31, 4.58, 5.26], "Te79": [9.64, 10.77, 4.22], "Te83": [7.64, 9.04, 6.27], "Te84": [2.48, 12.46, 4.49], "Te85": [2.68, 9.52, 9.78], "Te86": [10.35, 6.4, 8.29], "Te87": [2.38, 3.06, 0.09], "Te88": [6.54, 3.2, 9.42], "Te89": [10.13, 2.76, 9.59], "Te90": [3.7, 2.98, 6.36], "Te91": [8.93, 1.53, 2.19], "Te93": [3.82, 7.24, 0.57], "Te94": [7.36, 7.81, 9.95], "Te96": [1.24, 8.15, 2.57], "Te97": [6.22, 11.98, 10.3], "Te98": [4.95, 10.64, 2.26], "Te99": [0.51, 2.6, 2.71], "Te100": [0.81, 8.51, 5.95], "Te101": [2.66, 0.53, 8.74], "Te102": [3.63, 4.89, 3.3], "O103": [2.51, 1.86, 7.26]}}, {"charge": "−1", "unpaired_electrons": 1, "carriers": "on or beside the defect", "formation_energy_in_hse06_ev": 2.65, "formation_energy_in_r2scan_ev": 1.87, "correction_included_in_hse06_ev": -0.01, "bonds_of_the_added_O": "Te at 1.93, Te at 1.96 Å", "O_atoms_that_moved_over_1.2_angstrom_and_may_have_moved_the_defect": 3, "atoms_with_most_spin": [{"atom": "Te90", "spin": 0.3, "from_the_added_atom_angstrom": 1.9, "bonds": "O at 1.93, O at 1.93, O at 1.96, O at 2.02, O at 2.05 Å"}, {"atom": "O1", "spin": 0.14, "from_the_added_atom_angstrom": 2.9, "bonds": "Te at 1.93, Te at 2.05 Å"}, {"atom": "O5", "spin": 0.12, "from_the_added_atom_angstrom": 3.9, "bonds": "Te at 1.96, Te at 2.00 Å"}, {"atom": "O24", "spin": 0.11, "from_the_added_atom_angstrom": 2.8, "bonds": "Te at 1.92, Te at 2.02 Å"}], "other_minima": [{"uncorrected_energy_over_this_in_hse06_ev": 0.4, "unpaired_electrons": 1}], "unpaired_electrons_tried_in_either_method": [1], "starts": {"HSE06": 2, "r²SCAN": 29}, "largest_force_ev_per_angstrom": 0.016, "relaxed_positions_of_atoms_that_moved_over_0.15_angstrom": {"O1": [2.74, 4.41, 5.99], "O2": [3.86, 8.99, 11.01], "O3": [10.65, 4.52, 9.79], "O5": [5.58, 4.15, 6.44], "O6": [0.42, 11.74, 9.15], "O7": [6.44, 4.07, 11.15], "O8": [8.59, 3.16, 3.15], "O9": [9.02, 12.6, 3.91], "O10": [1.51, 7.21, 0.26], "O11": [7.87, 5.43, 6.84], "O12": [11.03, 8.0, 4.2], "O13": [7.99, 9.57, 9.54], "O14": [2.0, 4.51, 10.49], "O15": [10.42, 8.12, 7.46], "O16": [8.72, 3.11, 0.69], "O17": [9.19, 0.82, 8.32], "O18": [0.48, 1.92, 5.06], "O19": [8.34, 5.95, 0.82], "O20": [6.76, 1.45, 10.31], "O21": [9.48, 11.1, 6.14], "O22": [9.12, 6.15, 4.61], "O23": [3.69, 6.55, 7.82], "O24": [5.44, 1.57, 7.07], "O25": [9.86, 0.16, 0.27], "O26": [1.83, 8.66, 4.26], "O28": [3.78, 11.2, 5.76], "O29": [8.13, 9.84, 4.35], "O30": [6.47, 2.35, 1.8], "O31": [1.69, 1.82, 9.78], "O32": [3.09, 8.09, 2.06], "O33": [6.23, 5.36, 8.93], "O37": [-0.23, -0.2, 6.69], "O38": [5.06, 12.45, 0.53], "O39": [4.84, 6.57, 3.94], "O40": [9.51, 10.47, 2.1], "O42": [8.97, 6.88, 9.55], "O43": [6.25, 10.31, 6.54], "O44": [9.98, 3.97, 5.57], "O45": [3.69, 3.84, 8.25], "O46": [11.77, 6.92, 9.51], "O48": [1.22, 6.28, 2.85], "O49": [2.29, 3.58, 2.51], "O50": [3.45, 11.17, 2.8], "O51": [4.12, 10.08, 8.35], "O53": [4.24, 1.0, 9.46], "O55": [6.85, 7.79, 7.94], "O57": [0.86, 10.07, -0.14], "O58": [2.16, 9.22, 6.87], "O60": [10.96, 2.89, 7.76], "O61": [12.89, 7.04, 6.34], "O63": [10.73, 1.62, 2.46], "O64": [6.68, 7.86, 5.29], "O65": [7.93, 2.54, 6.24], "O66": [0.63, 2.73, 0.78], "O67": [7.51, 11.45, 0.39], "O68": [2.86, 11.34, 10.24], "Te69": [7.37, 4.15, 1.56], "Te70": [2.38, 5.3, 7.66], "Te72": [4.16, 9.56, 6.53], "Te73": [6.84, 1.08, 5.86], "Te74": [9.04, 10.37, 0.2], "Te75": [0.17, 5.94, -0.13], "Te76": [0.44, 11.93, -0.26], "Te77": [11.01, 6.11, 4.19], "Te78": [8.2, 4.44, 5.21], "Te79": [9.7, 10.86, 4.08], "Te80": [10.62, 11.51, 7.74], "Te82": [5.98, 5.97, 7.17], "Te83": [7.69, 9.17, 6.22], "Te84": [2.65, 12.22, 4.25], "Te85": [2.56, 9.54, 9.81], "Te86": [10.32, 6.49, 8.26], "Te87": [2.31, 3.06, -0.05], "Te89": [10.08, 2.8, 9.5], "Te90": [4.04, 2.95, 6.58], "Te91": [8.87, 1.58, 2.12], "Te93": [3.85, 7.18, 0.53], "Te96": [1.22, 8.1, 2.48], "Te97": [6.15, 12.04, 10.25], "Te98": [5.15, 10.74, 2.06], "Te99": [0.51, 2.58, 2.78], "Te100": [0.76, 8.4, 5.88], "Te101": [2.6, 0.48, 8.69], "Te102": [3.36, 5.04, 3.31], "O103": [2.68, 1.71, 7.17]}}, {"charge": "−2", "unpaired_electrons": 0, "lowest_of_the_charges_tried_at_fermi_levels": "above 1.57 eV", "formation_energy_in_hse06_ev": 3.54, "formation_energy_in_r2scan_ev": 2.44, "correction_included_in_hse06_ev": 0.09, "bonds_of_the_added_O": "Te at 1.86, Te at 2.13 Å", "O_atoms_that_moved_over_1.2_angstrom_and_may_have_moved_the_defect": 5, "other_minima": [{"uncorrected_energy_over_this_in_hse06_ev": 0.34, "unpaired_electrons": 0}], "unpaired_electrons_tried_in_either_method": [0], "starts": {"HSE06": 2, "r²SCAN": 16}, "largest_force_ev_per_angstrom": 0.029, "relaxed_positions_of_atoms_that_moved_over_0.15_angstrom": {"O1": [2.48, 4.28, 5.67], "O2": [3.98, 8.97, 10.84], "O3": [10.94, 4.22, 10.2], "O5": [5.17, 4.18, 6.58], "O6": [-0.04, 11.66, 9.38], "O7": [6.39, 3.99, 11.13], "O8": [9.06, 3.05, 3.57], "O11": [7.45, 5.35, 6.95], "O12": [10.54, 8.08, 4.28], "O13": [7.94, 9.8, 9.05], "O14": [1.87, 4.35, 10.88], "O16": [8.96, 3.37, 0.7], "O17": [8.91, 0.07, 8.44], "O18": [0.13, 2.27, 5.35], "O19": [8.23, 6.14, 0.33], "O20": [7.31, 1.6, 10.11], "O21": [9.8, 10.83, 6.02], "O22": [8.8, 6.03, 4.72], "O23": [3.17, 6.17, 7.76], "O25": [10.63, -0.28, 0.95], "O26": [1.53, 8.85, 3.91], "O27": [10.53, 7.9, 0.71], "O28": [3.97, 11.1, 6.09], "O29": [8.09, 9.85, 4.32], "O30": [6.78, 2.51, 1.9], "O31": [2.0, 1.75, 10.1], "O32": [3.02, 7.9, 1.89], "O33": [5.76, 5.53, 9.04], "O34": [1.97, 1.51, 3.51], "O35": [4.66, 3.84, 3.55], "O36": [8.44, 3.77, 9.3], "O37": [-0.28, -0.09, 6.85], "O38": [5.84, 11.58, -0.73], "O39": [5.15, 6.46, 3.71], "O40": [9.31, 10.3, 1.93], "O41": [8.15, 8.89, 0.12], "O44": [9.64, 4.03, 6.14], "O45": [3.16, 2.98, 7.86], "O47": [6.28, 1.89, 4.31], "O48": [0.73, 6.42, 2.68], "O49": [2.12, 4.0, 2.36], "O50": [3.73, 11.96, 1.07], "O51": [4.38, 9.43, 8.25], "O52": [4.06, 5.42, 1.37], "O53": [4.68, 2.2, 9.98], "O54": [6.38, 12.2, 1.99], "O55": [6.93, 7.8, 7.75], "O56": [4.26, 0.43, 4.22], "O57": [1.17, 9.82, -0.37], "O58": [2.25, 9.14, 6.57], "O59": [4.8, 9.34, 3.83], "O60": [10.72, 2.73, 8.11], "O61": [13.21, 7.05, 5.67], "O62": [9.89, 5.92, 2.38], "O63": [11.01, 1.32, 3.12], "O65": [7.66, 2.29, 6.52], "O66": [0.68, 2.31, 1.17], "O67": [8.51, 11.81, -0.32], "O68": [2.63, 11.07, 9.39], "Te69": [7.48, 4.3, 1.32], "Te70": [1.73, 5.37, 7.02], "Te71": [5.17, 1.73, 2.74], "Te72": [4.4, 9.33, 6.34], "Te74": [9.84, 10.48, 0.16], "Te76": [1.05, 11.7, -0.46], "Te77": [10.65, 6.24, 4.07], "Te78": [7.97, 4.41, 5.37], "Te80": [10.85, 11.26, 7.77], "Te81": [8.86, 7.51, 1.47], "Te82": [5.57, 5.94, 7.27], "Te83": [7.74, 8.9, 6.27], "Te84": [2.98, 12.13, 4.66], "Te85": [2.78, 9.2, 9.4], "Te87": [2.34, 3.04, 0.62], "Te88": [6.5, 3.19, 9.4], "Te89": [9.88, 2.74, 9.96], "Te90": [3.84, 2.83, 6.04], "Te91": [9.15, 1.5, 2.61], "Te92": [10.31, 2.11, 6.38], "Te94": [7.42, 8.1, 9.68], "Te95": [6.01, 8.07, 3.33], "Te97": [7.5, 11.82, 9.42], "Te98": [5.24, 10.98, 0.99], "Te99": [0.42, 2.49, 3.28], "Te100": [0.84, 8.43, 5.57], "Te101": [3.39, 1.36, 8.92], "Te102": [3.53, 5.25, 3.2], "O103": [2.46, 1.22, 6.21]}}]}